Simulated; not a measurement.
{"formula": "Rb2Zn2AsP", "space_group": "P-6m2", "property": "point defect", "of": {"defect": "Li on Zn's site", "site": ["Zn", "1c", "1/3", "2/3", 0]}, "method": {"name": "r²SCAN+rVV10 supercell at one k-point, searched from several starting structures in PBEsol, corrected for its size, and set against HSE06's band edges", "program": "VASP 6.6.1, with our DFT code for the band edges and the permittivity, and pydefect 0.10.1 for the correction", "known_error": "Twenty-four acceptors' levels were 0.26 eV from measured ones on average, and mostly too deep; formation energies were 0.5 eV off for Schottky and Frenkel pairs, nearly all in halides, and a like calculation of neutral oxygen vacancies was 0.8 eV off."}, "notes": ["Charges from +1 to −1 were calculated, in a supercell of 54 atoms whose images lie 10.8 Å apart. There, at one mean-value k-point, away from Γ, VASP relaxed eleven defect structures with PBEsol, and then, with r²SCAN+rVV10, the best at each charge that the defect held. A relaxation stops, often at its first step in the second functional, once it is predicted to gain under 4 meV more in the first or 8 meV in the second, and that gain is counted. One that runs out of steps may have up to 50 meV left. The size correction (after Kumagai and Oba) uses a static permittivity of 6.7 to 13.0 by axis. Of two sites it is on the one that is lowest at a charge of −1, by 0.10 eV in PBEsol. Its other charges were started only there, and on another site its levels may differ.", "Only the nearest neighbours are listed, so longer bonds may be left out."], "caution": "Some of these results are doubtful; see the notes after them.", "structure": {"cell": {"a": 4.144, "c": 10.777}, "sites": [["Rb", "2g", 0, 0, 0.2472], ["Zn", "1c", "1/3", "2/3", 0], ["Zn", "1f", "2/3", "1/3", 0.5], ["As", "1d", "1/3", "2/3", 0.5], ["P", "1e", "2/3", "1/3", 0]], "relaxed_in": "r²SCAN+rVV10", "starting_structure": "a calculated one from the Open Quantum Materials Database"}, "values": {"host_band_gap_eV": 1.18, "stable_charges": [0, -1], "transition_levels": [{"charges": "0/-1", "above_valence_band_eV": 0.05, "below_conduction_band_eV": 1.13, "kind": "shallow acceptor"}], "formation_energy_with_fermi_level_at_valence_band_top_eV": {"0": 0.86, "-1": 0.91}, "formation_energy_with_fermi_level_in_mid_gap_eV": 0.32, "growth_for_these_energies": {"favours_the_defect": "most", "chemical_potentials_from_elements_at_0_K_eV": {"Li": -0.86, "Zn": -0.54}, "in_equilibrium_with": ["the phases into which the crystal would decompose, in its place", "solid RbZnAs (structure by analogy)", "solid RbZnP (structure by analogy)", "solid Li₃As from the Materials Project", "solid Rb₂P₃ from the Materials Project", "solid Rb₄ZnAs₂ (structure by analogy)"]}}, "ground_state": {"method": "r²SCAN+rVV10", "program": "our DFT code", "energy_above_hull_meV_per_atom": 7, "magnetic_order": "none"}, "notes_on_the_results": {"notes": ["Aligned by the mean electrostatic potential, HSE06's valence-band top lies 0.23 eV below r²SCAN+rVV10's, and its conduction-band bottom 0.14 eV above r²SCAN+rVV10's, whose gap is 0.81 eV with the supercell's settings. Unless it is said below, a deep level stays put while those edges move, so its depth changes by that edge's shift.", "The level (0/−1) is shallow: no deeper state of its hole was found by a search that began in PBEsol, and a hydrogen-like model with a calculated band mass of 0.38 free-electron masses binds it by roughly 0.047 eV.", "At a charge of −1, it has 3 P at 2.45 Å, where Zn had 3 P at 2.39 Å.", "These energies put the crystal 7 meV per atom above its competing phases of other formulas, which is within the functional's error, so it is taken as level with them, which narrows the chemical potentials' range or fixes them.", "With the Fermi level at the valence-band top, the formation energy is 2.33 eV at a charge of +1. By these runs that charge is never stable, and in a larger cell the defect may not keep it.", "With the Fermi level less than 0.27 eV below the conduction-band bottom its energy is below zero, so it would form until it had pushed the Fermi level back.", "The remaining notes are on the crystal's structure and ground state.", "At its size, the gap in r²SCAN+rVV10 is typically 20 to 40% too narrow, by our tests, and can be under half the real one."]}, "run_times": {"this_property": ["Our DFT code, r²SCAN single point, 2 runs (6 atoms): 12 s (324 k-points) and 13 s (108 k-points) on 4 vCPUs (Intel Xeon).", "Our DFT code, r²SCAN single point with band energies, 3 runs (6 atoms): from 11 s (192 k-points, bands at 3 k-points) to 33 s (192 k-points, bands at 87 k-points) on 4 vCPUs (Intel Xeon), summing to 56 s.", "Our DFT code, HSE06 single point with band energies (6 atoms, 147 k-points, bands at 1 k-point): 38 s on 16 vCPUs (Intel Xeon).", "Our DFT code, r²SCAN DFPT Γ-point phonons, permittivity and Born charges with their ground state (6 atoms, 192 k-points, 3,200-point k-mesh for the density and further k-points of its own for the field's response): 1.7 min on 16 vCPUs (Intel Xeon).", "pydefect, finite-size charge corrections, 10 runs: 2 to 3 s each on 4 vCPUs, summing to 24 s.", "Its runs, timed or not, include those on the perfect crystal, and any on an element, but not those behind its hull of competing phases."]}}